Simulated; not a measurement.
{"formula": "Ca3BiN", "space_group": "P6_3/mmc", "property": "lattice thermal conductivity", "of": {"temperature_K": 600}, "method": {"name": "the phonons' Boltzmann equation with three-phonon, four-phonon and isotope scattering, and wave-like tunnelling between branches, on forces from r²SCAN+rVV10", "program": "The DFT code, phono3py 4.13 and FourPhonon 1.3, with our own scripts for the force constants", "known_error": "In our test of r²SCAN near 300 K on 44 crystals that are bonded in three dimensions, it lay typically 13% above single crystals' measured values and 50% above polycrystals', and one in ten was off by a factor of 2."}, "notes": ["The crystal is taken as perfectly ordered, and any mixing of its elements on one kind of site, as in a solid solution, would usually lower the conductivity, and greatly if their masses differ widely.", "The conductivity is a mean over directions, for the perfect lattice as it is at 0 K, whether or not that survives to this temperature.", "The force constants were fitted to the forces in 68 randomly displaced supercells, with Born charges found by perturbation theory with r²SCAN.", "The strongest bonds set the cubic forces' share, which says little of a loosely held atom.", "The carriers' medians are weighted by the heat that each mode carries, and that of the free path needn't be the product of the other two. These medians follow whichever modes still carry the heat, so more scattering can raise them.", "The carriers' speed along a direction is only its part that way, and the figures that name no direction are of the mean.", "Branches are counted from the lowest at each wavevector.", "The phonons' mesh has 891 wavevectors, and a listed mode's share of the heat is that of all its equivalent wavevectors together. The modes nearest Γ also stand for the longer waves that the mesh misses, so their shares, and those of the lowest frequencies, depend on the mesh. The four-phonon rates are sampled at random, so the lifetime and share of a mode that is scattered mostly that way can be far off.", "Tunnelling between branches is in the conductivity, and is left out of the shares of the heat and of the medians.", "Wavevectors q are in the reciprocal axes of the conventional cell.", "The vibrations are calculated without spin–orbit coupling, which can shift them with such heavy atoms.", "The remaining notes are on the crystal's structure and ground state.", "Without spin–orbit coupling, the gap in r²SCAN+rVV10 of a compound of Pb, Bi or Po can be far wider than the real one, as it is in PbTe and Bi₂Te₃.", "With spin–orbit coupling a gap in r²SCAN+rVV10 is usually too narrow, so it needn't be nearer the real one than the gap without."], "values": {"conductivity_W_per_m_K": 2.8, "conductivity_by_axis_W_per_m_K": {"a": 1.4, "b": 1.4, "c": 5.5}, "isotopically_pure_conductivity_W_per_m_K": 2.8, "conductivity_in_100_nm_grains_W_per_m_K": 2.4, "conductivity_by_axis_within_one_100_nm_grain_W_per_m_K": {"a": 1.1, "b": 1.1, "c": 5.1}, "frequency_below_which_heat_is_carried_in_100_nm_grains_cm-1": {"50%": 84, "90%": 299}, "percent_of_heat_by_the_lowest_three_branches_in_100_nm_grains": 31, "lattice_thermal_diffusivity_mm2_per_s": 1.7, "isochoric_heat_capacity_MJ_per_m3_K": 1.64, "heat_carriers": {"median_free_path_nm": 9.1, "median_speed_km_per_s": 2.9, "median_lifetime_ps": 2.4, "percent_of_heat_capacity_that_carries_half_the_heat": 3.7}, "heat_carriers_along_the_best_direction": {"median_speed_km_per_s": 3.2, "median_lifetime_ps": 1.6, "percent_of_heat_capacity_that_carries_half_the_heat": 2.9}, "heat_carriers_along_the_worst_direction": {"median_speed_km_per_s": 1.9, "median_lifetime_ps": 7.5, "percent_of_heat_capacity_that_carries_half_the_heat": 0.39}, "frequency_below_which_heat_is_carried_cm-1": {"50%": 80, "90%": 248}, "percent_of_heat_by_frequency_cm-1": {"0 to 50": 34, "50 to 100": 23, "100 to 150": 16, "150 to 200": 11, "200 to 250": 5, "250 to 300": 1, "300 to 350": 0, "350 to 400": 3, "400 to 450": 3, "over 450": 3}, "percent_of_heat_by_branch": {"1": 11, "2": 12, "3": 14, "4": 4, "5": 3, "6": 1, "7 to 30": 55}, "modes_that_carry_the_most_heat": [{"branch": 3, "at": "q = (1/9, 0, 0)", "equivalent_wavevectors": 6, "frequency_cm-1": 27, "speed_km_per_s": 4.1, "lifetime_ps": 30, "percent_of_heat": 4.3}, {"branch": 2, "at": "q = (1/9, 0, 0)", "equivalent_wavevectors": 6, "frequency_cm-1": 17, "speed_km_per_s": 2.6, "lifetime_ps": 39, "percent_of_heat": 2.3}, {"branch": 7, "at": "q = (1/3, 1/9, 2/11)", "equivalent_wavevectors": 24, "frequency_cm-1": 81, "speed_km_per_s": 6.1, "lifetime_ps": 2.5, "percent_of_heat": 2.0}, {"branch": 7, "at": "q = (1/3, 2/9, 2/11)", "equivalent_wavevectors": 24, "frequency_cm-1": 79, "speed_km_per_s": 6.1, "lifetime_ps": 2.6, "percent_of_heat": 1.9}, {"branch": 3, "at": "q = (1/9, 0, 1/11)", "equivalent_wavevectors": 12, "frequency_cm-1": 29, "speed_km_per_s": 3.4, "lifetime_ps": 11, "percent_of_heat": 1.9}, {"branch": 2, "at": "q = (1/9, 0, 1/11)", "equivalent_wavevectors": 12, "frequency_cm-1": 24, "speed_km_per_s": 2.8, "lifetime_ps": 11, "percent_of_heat": 1.6}, {"branch": 7, "at": "q = (2/9, 1/9, 2/11)", "equivalent_wavevectors": 24, "frequency_cm-1": 85, "speed_km_per_s": 6.1, "lifetime_ps": 1.8, "percent_of_heat": 1.5}, {"branch": 1, "at": "q = (2/9, 1/9, 1/11)", "equivalent_wavevectors": 24, "frequency_cm-1": 33, "speed_km_per_s": 2.9, "lifetime_ps": 7.9, "percent_of_heat": 1.4}], "heat_capacity_weighted_anharmonic_linewidth_percent_of_frequency": 4.0, "cubic_forces_at_classical_thermal_displacements_percent_of_harmonic": 21, "four_phonon_percent_of_heat_carrying_phonons_scattering": 18, "tunnelling_percent_of_conductivity": 9}, "structure": {"cell": {"a": 6.89, "c": 5.968}, "sites": [["Ca", "6h", 0.8486, 0.6972, 0.25], ["Bi", "2c", "1/3", "2/3", 0.25], ["N", "2a", 0, 0, 0]], "relaxed_in": "r²SCAN+rVV10", "starting_structure": "a calculated one from the Alexandria database"}, "ground_state": {"method": "r²SCAN+rVV10", "program": "dft", "energy_above_hull_meV_per_atom": 58, "magnetic_order": "none"}, "notes_on_the_results": {"notes": ["The conductivity would be 26% higher without four-phonon scattering, and 4% lower in the relaxation-time approximation.", "Our own correction for the longest sound waves, which phono3py's mesh samples poorly, gives 5% of the conductivity.", "The grains' walls are taken to scatter every phonon. The conductivity in grains includes 0.24 W/(m K) of tunnelling, which was calculated again with the walls' scattering added to the modes' widths. The values by axis within one grain include tunnelling.", "Tunnelling isn't calculated again for the mean values without four-phonon scattering and with one isotope of each element, but is held at 0.24 W/(m K).", "By the fitted force constants, the lowest optical mode at Γ is 53 cm⁻¹, moving the atoms mostly along c, with 100% of its kinetic energy on Bi; and the lowest mode of the waves that double the cell, at M, is 25 cm⁻¹, moving the atoms mostly along c, with 86% of its kinetic energy on Ca. Under 40 cm⁻¹ the fit can be off by tens of cm⁻¹, and can hide a weak instability. A mode can be low because its atoms are heavy, so these shares needn't show which atom is held most loosely.", "A separate calculation of its harmonic spectrum, by frozen waves, found no imaginary mode at its own wavevectors.", "The remaining notes are on the crystal's structure and ground state.", "The crystal lies 58 meV per atom above another structure of this formula, a measured one (COD 1527230) in space group Pm-3m."]}, "run_times": {"this_property": ["Drawing of randomly displaced supercells: 1 s on 4 vCPUs (Intel Xeon).", "r²SCAN+rVV10 single point, 70 runs: from 6 s (40 atoms, 6 k-points) to 34 s (50 atoms, 12 k-points) on 16 vCPUs (Intel Xeon), summing to 20 min.", "r²SCAN+rVV10 single point, 2 runs (30 atoms, 2×2×2 k-mesh): 25 to 55 s each on 4 vCPUs (Intel Xeon).", "r²SCAN DFPT permittivity and Born charges with their ground state (10 atoms, 150 k-points, further k-points of its own for the field's response): 44 s on 16 vCPUs (Intel Xeon).", "phono3py and FourPhonon, phonon Boltzmann transport with three-phonon scattering and randomly sampled four-phonon processes, after a fit of force constants to given forces (10 atoms, 891 three-phonon q-points): 2.2 min on 16 vCPUs (AMD EPYC).", "Together these used 6.2 vCPU-hours."]}}